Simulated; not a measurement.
{"series": "Core levels after adsorption of compounds of Ru on bare TiN(100)", "what_changes": "the ligands", "about": "These values are gathered from the members' own records, and the series may have further members that aren't given here. A pair of members is compared in the methods that have both. The methods disagree on it if two put it in opposite orders, each by more than any stated margin, and it's otherwise too close to tell if one is within that margin. Signs are counted likewise. A percentage is null where the mean size is within the margin. Agreement between methods doesn't show that they're right.", "quantities": [{"quantity": "Ru 3d5/2 binding energy from the Fermi level, in eV", "methods_and_checks": ["Plane-wave PAW DFT in VASP 6.6.1, as the difference of total energies with and without a core hole, corrected on a surface for the hole's periodic images. Each functional takes the same structure, which r²SCAN+rVV10 in our DFT code relaxed, mostly from a learned potential's proposal. Each element's binding energies are tied to one measured line, so the functionals' agreement on their size shows little, and it's their changes between members that test them. The runs have a frozen core, and on our test molecules r²SCAN's 2p shifts of Al, Si, P and S were on average 6 to 7% larger than all-electron PySCF's, by up to 0.6 eV, and some metals' were off by as large a share or more. A small shift whose initial- and final-state parts nearly cancel can be off by a larger one. A member with unlike atoms of an element gives the sort that its note names. Unless the quantity names an element, that atom can be of another element from one member to the next, as the one that binds comes first. Outside metals each face has its own zero, its vacuum level, so a change of binding energy between faces includes that of their potentials, and spectra wouldn't show it as it stands. Members can differ in their site and coverage, and their own records have the known errors."], "members": [{"member": "RuO4", "note": "3d5/2 of Ru in RuO4, bonded to 4 O, and to N of the surface; its own record has a doubt; its sort is unchecked against measurements", "r²SCAN": 280.48, "RPBE": 280.4, "PBEsol": 280.39}, {"member": "Ru(chd)(CO)3", "note": "3d5/2 of Ru in Ru(chd)(CO)3, bonded to 7 C; its sort is unchecked against measurements", "r²SCAN": 281.89, "RPBE": 281.72, "PBEsol": 281.59}, {"member": "RuCpEt(CO)2", "note": "3d5/2 of Ru in RuCpEt(CO)2, bonded to 8 C; its sort is unchecked against measurements", "r²SCAN": 281.17, "RPBE": 281.04, "PBEsol": 280.96}, {"member": "Ru(dmbd)(CO)3", "note": "3d5/2 of Ru in Ru(dmbd)(CO)3, bonded to 7 C; its sort is unchecked against measurements", "r²SCAN": 281.42, "RPBE": 281.29, "PBEsol": 281.17}, {"member": "Ru(C6H6)(chd)", "note": "3d5/2 of Ru in Ru(C6H6)(chd), bonded to 6 C, and to N of the surface; its own record has a doubt; its sort is unchecked against measurements", "r²SCAN": 280.02, "RPBE": 279.98, "PBEsol": 279.94}], "agreement": {"margin": 0.1, "all methods": {"on_each_member's_sign": {"agree": 5, "disagree": 0}, "on_each_pair's_order": {"agree": 10, "disagree": 0}}, "RPBE against r²SCAN": {"on_each_member's_sign": {"agree": 5, "disagree": 0}, "on_each_pair's_order": {"agree": 10, "disagree": 0}, "mean_difference": -0.11, "mean_absolute_difference_as_percent_of_the_mean_size": 0.0, "mean_absolute_difference_in_changes_between_members_as_percent_of_their_mean_size": 6.6}, "PBEsol against r²SCAN": {"on_each_member's_sign": {"agree": 5, "disagree": 0}, "on_each_pair's_order": {"agree": 10, "disagree": 0}, "mean_difference": -0.186, "mean_absolute_difference_as_percent_of_the_mean_size": 0.1, "mean_absolute_difference_in_changes_between_members_as_percent_of_their_mean_size": 12.8}}}, {"quantity": "shift of the named atom's line from the free molecule's, in eV", "methods_and_checks": ["Plane-wave PAW DFT in VASP 6.6.1, as the difference of total energies with and without a core hole, corrected on a surface for the hole's periodic images. Each functional takes the same structure, which r²SCAN+rVV10 in our DFT code relaxed, mostly from a learned potential's proposal. Each element's binding energies are tied to one measured line, so the functionals' agreement on their size shows little, and it's their changes between members that test them. The runs have a frozen core, and on our test molecules r²SCAN's 2p shifts of Al, Si, P and S were on average 6 to 7% larger than all-electron PySCF's, by up to 0.6 eV, and some metals' were off by as large a share or more. A small shift whose initial- and final-state parts nearly cancel can be off by a larger one. A member with unlike atoms of an element gives the sort that its note names. Unless the quantity names an element, that atom can be of another element from one member to the next, as the one that binds comes first. Outside metals each face has its own zero, its vacuum level, so a change of binding energy between faces includes that of their potentials, and spectra wouldn't show it as it stands. Members can differ in their site and coverage, and their own records have the known errors."], "members": [{"member": "RuO4", "note": "3d5/2 of Ru in RuO4, bonded to 4 O, and to N of the surface; counted from free RuO4's Ru bonded to 4 O; its own record has a doubt; its sort is unchecked against measurements", "r²SCAN": -12.46, "RPBE": -11.85, "PBEsol": -11.55}, {"member": "Ru(chd)(CO)3", "note": "3d5/2 of Ru in Ru(chd)(CO)3, bonded to 7 C; counted from free Ru(chd)(CO)3's Ru bonded to 7 C; its sort is unchecked against measurements", "r²SCAN": -2.81, "RPBE": -2.88, "PBEsol": -2.73}, {"member": "RuCpEt(CO)2", "note": "3d5/2 of Ru in RuCpEt(CO)2, bonded to 8 C; counted from free RuCpEt(CO)2's Ru bonded to 8 C; its sort is unchecked against measurements", "r²SCAN": -3.4, "RPBE": -3.4, "PBEsol": -3.22}, {"member": "Ru(dmbd)(CO)3", "note": "3d5/2 of Ru in Ru(dmbd)(CO)3, bonded to 7 C; counted from free Ru(dmbd)(CO)3's Ru bonded to 7 C; its sort is unchecked against measurements", "r²SCAN": -3.28, "RPBE": -3.3, "PBEsol": -3.14}, {"member": "Ru(C6H6)(chd)", "note": "3d5/2 of Ru in Ru(C6H6)(chd), bonded to 6 C, and to N of the surface; counted from free Ru(C6H6)(chd)'s Ru bonded to 10 C; its own record has a doubt; its sort is unchecked against measurements", "r²SCAN": -2.62, "RPBE": -2.68, "PBEsol": -2.49}], "agreement": {"margin": 0.1, "all methods": {"on_each_member's_sign": {"agree": 5, "disagree": 0}, "on_each_pair's_order": {"agree": 9, "disagree": 0, "too_close_to_tell": 1}}, "RPBE against r²SCAN": {"on_each_member's_sign": {"agree": 5, "disagree": 0}, "on_each_pair's_order": {"agree": 9, "disagree": 0, "too_close_to_tell": 1}, "mean_difference": 0.092, "mean_absolute_difference_as_percent_of_the_mean_size": 3.1, "mean_absolute_difference_in_changes_between_members_as_percent_of_their_mean_size": 7.0}, "PBEsol against r²SCAN": {"on_each_member's_sign": {"agree": 5, "disagree": 0}, "on_each_pair's_order": {"agree": 9, "disagree": 0, "too_close_to_tell": 1}, "mean_difference": 0.288, "mean_absolute_difference_as_percent_of_the_mean_size": 5.9, "mean_absolute_difference_in_changes_between_members_as_percent_of_their_mean_size": 8.4}}}, {"quantity": "O 1s binding energy from the Fermi level, in eV", "methods_and_checks": ["Plane-wave PAW DFT in VASP 6.6.1, as the difference of total energies with and without a core hole, corrected on a surface for the hole's periodic images. Each functional takes the same structure, which r²SCAN+rVV10 in our DFT code relaxed, mostly from a learned potential's proposal. Each element's binding energies are tied to one measured line, so the functionals' agreement on their size shows little, and it's their changes between members that test them. The runs have a frozen core, and on our test molecules r²SCAN's 2p shifts of Al, Si, P and S were on average 6 to 7% larger than all-electron PySCF's, by up to 0.6 eV, and some metals' were off by as large a share or more. A small shift whose initial- and final-state parts nearly cancel can be off by a larger one. A member with unlike atoms of an element gives the sort that its note names. Unless the quantity names an element, that atom can be of another element from one member to the next, as the one that binds comes first. Outside metals each face has its own zero, its vacuum level, so a change of binding energy between faces includes that of their potentials, and spectra wouldn't show it as it stands. Members can differ in their site and coverage, and their own records have the known errors."], "members": [{"member": "RuO4", "note": "1s of O in RuO4, bonded to Ru, and to Ti of the surface; its own record has a doubt; its sort is unchecked against measurements", "r²SCAN": 529.32, "RPBE": 529.37, "PBEsol": 529.54}, {"member": "Ru(chd)(CO)3", "note": "1s of O in Ru(chd)(CO)3, bonded to C, and to Ti of the surface; the mean of 1 at 531.97 and 2 at 533.37 in r²SCAN; its sort is unchecked against measurements", "r²SCAN": 532.9, "RPBE": 532.75, "PBEsol": 532.87}, {"member": "RuCpEt(CO)2", "note": "1s of O in RuCpEt(CO)2, bonded to C, and to Ti of the surface; its sort is unchecked against measurements", "r²SCAN": 532.14, "RPBE": 532.03, "PBEsol": 532.14}, {"member": "Ru(dmbd)(CO)3", "note": "1s of O in Ru(dmbd)(CO)3, bonded to C, and to Ti of the surface; the mean of 2 at 532.38 and 1 at 533.43 in r²SCAN; its sort is unchecked against measurements", "r²SCAN": 532.73, "RPBE": 532.58, "PBEsol": 532.7}], "agreement": {"margin": 0.1, "all methods": {"on_each_member's_sign": {"agree": 4, "disagree": 0}, "on_each_pair's_order": {"agree": 6, "disagree": 0}}, "RPBE against r²SCAN": {"on_each_member's_sign": {"agree": 4, "disagree": 0}, "on_each_pair's_order": {"agree": 6, "disagree": 0}, "mean_difference": -0.09, "mean_absolute_difference_as_percent_of_the_mean_size": 0.0, "mean_absolute_difference_in_changes_between_members_as_percent_of_their_mean_size": 5.6}, "PBEsol against r²SCAN": {"on_each_member's_sign": {"agree": 4, "disagree": 0}, "on_each_pair's_order": {"agree": 6, "disagree": 0}, "mean_difference": 0.04, "mean_absolute_difference_as_percent_of_the_mean_size": 0.0, "mean_absolute_difference_in_changes_between_members_as_percent_of_their_mean_size": 6.9}}}, {"quantity": "shift from the substrate's own line, of a surface atom that the species has changed, in eV", "methods_and_checks": ["Plane-wave PAW DFT in VASP 6.6.1, as the difference of total energies with and without a core hole, corrected on a surface for the hole's periodic images. Each functional takes the same structure, which r²SCAN+rVV10 in our DFT code relaxed, mostly from a learned potential's proposal. Each element's binding energies are tied to one measured line, so the functionals' agreement on their size shows little, and it's their changes between members that test them. The runs have a frozen core, and on our test molecules r²SCAN's 2p shifts of Al, Si, P and S were on average 6 to 7% larger than all-electron PySCF's, by up to 0.6 eV, and some metals' were off by as large a share or more. A small shift whose initial- and final-state parts nearly cancel can be off by a larger one. A member with unlike atoms of an element gives the sort that its note names. Unless the quantity names an element, that atom can be of another element from one member to the next, as the one that binds comes first. Outside metals each face has its own zero, its vacuum level, so a change of binding energy between faces includes that of their potentials, and spectra wouldn't show it as it stands. Members can differ in their site and coverage, and their own records have the known errors."], "members": [{"member": "RuO4", "note": "2p3/2 of surface Ti bonded to 5 N, and to O of the species; its own record has a doubt; its sort is unchecked against measurements", "r²SCAN": 0.53, "RPBE": 0.43, "PBEsol": 0.4}, {"member": "Ru(chd)(CO)3", "note": "2p3/2 of surface Ti bonded to 5 N, and to O of the species; its sort is unchecked against measurements", "r²SCAN": 0.18, "RPBE": 0.14, "PBEsol": 0.14}, {"member": "RuCpEt(CO)2", "note": "2p3/2 of surface Ti bonded to 5 N, and to O of the species; its sort is unchecked against measurements", "r²SCAN": 0.24, "RPBE": 0.19, "PBEsol": 0.19}, {"member": "Ru(dmbd)(CO)3", "note": "2p3/2 of surface Ti bonded to 5 N, and to O of the species; its sort is unchecked against measurements", "r²SCAN": 0.21, "RPBE": 0.17, "PBEsol": 0.16}, {"member": "Ru(C6H6)(chd)", "note": "2p3/2 of surface Ti bonded to 5 N, and to C of the species; its own record has a doubt; its sort is unchecked against measurements", "r²SCAN": 0.07, "RPBE": 0.04, "PBEsol": 0.04}], "agreement": {"margin": 0.1, "all methods": {"on_each_member's_sign": {"agree": 4, "disagree": 0, "too_close_to_tell": 1}, "on_each_pair's_order": {"agree": 6, "disagree": 0, "too_close_to_tell": 4}}, "RPBE against r²SCAN": {"on_each_member's_sign": {"agree": 4, "disagree": 0, "too_close_to_tell": 1}, "on_each_pair's_order": {"agree": 6, "disagree": 0, "too_close_to_tell": 4}, "mean_difference": -0.052, "mean_absolute_difference_as_percent_of_the_mean_size": 21.1, "mean_absolute_difference_in_changes_between_members_as_percent_of_their_mean_size": 15.3}, "PBEsol against r²SCAN": {"on_each_member's_sign": {"agree": 4, "disagree": 0, "too_close_to_tell": 1}, "on_each_pair's_order": {"agree": 6, "disagree": 0, "too_close_to_tell": 4}, "mean_difference": -0.06, "mean_absolute_difference_as_percent_of_the_mean_size": 24.4, "mean_absolute_difference_in_changes_between_members_as_percent_of_their_mean_size": 21.4}}}, {"quantity": "C 1s binding energy from the Fermi level, in eV", "methods_and_checks": ["Plane-wave PAW DFT in VASP 6.6.1, as the difference of total energies with and without a core hole, corrected on a surface for the hole's periodic images. Each functional takes the same structure, which r²SCAN+rVV10 in our DFT code relaxed, mostly from a learned potential's proposal. Each element's binding energies are tied to one measured line, so the functionals' agreement on their size shows little, and it's their changes between members that test them. The runs have a frozen core, and on our test molecules r²SCAN's 2p shifts of Al, Si, P and S were on average 6 to 7% larger than all-electron PySCF's, by up to 0.6 eV, and some metals' were off by as large a share or more. A small shift whose initial- and final-state parts nearly cancel can be off by a larger one. A member with unlike atoms of an element gives the sort that its note names. Unless the quantity names an element, that atom can be of another element from one member to the next, as the one that binds comes first. Outside metals each face has its own zero, its vacuum level, so a change of binding energy between faces includes that of their potentials, and spectra wouldn't show it as it stands. Members can differ in their site and coverage, and their own records have the known errors."], "members": [{"member": "Ru(chd)(CO)3", "note": "1s of C in Ru(chd)(CO)3, bonded to O and Ru, and to Ti of the surface; its sort is unchecked against measurements", "r²SCAN": 284.92, "RPBE": 284.85, "PBEsol": 285.08}, {"member": "RuCpEt(CO)2", "note": "1s of C in RuCpEt(CO)2, bonded to O and Ru, and to Ti of the surface; its sort is unchecked against measurements", "r²SCAN": 285.41, "RPBE": 285.3, "PBEsol": 285.51}, {"member": "Ru(dmbd)(CO)3", "note": "1s of C in Ru(dmbd)(CO)3, bonded to O and Ru, and to Ti of the surface; its sort is unchecked against measurements", "r²SCAN": 285.5, "RPBE": 285.39, "PBEsol": 285.61}, {"member": "Ru(C6H6)(chd)", "note": "1s of C in Ru(C6H6)(chd), bonded to H and 2 C, and to Ti of the surface; its own record has a doubt; its sort is unchecked against measurements", "r²SCAN": 284.52, "RPBE": 284.45, "PBEsol": 284.53}], "agreement": {"margin": 0.1, "all methods": {"on_each_member's_sign": {"agree": 4, "disagree": 0}, "on_each_pair's_order": {"agree": 5, "disagree": 0, "too_close_to_tell": 1}}, "RPBE against r²SCAN": {"on_each_member's_sign": {"agree": 4, "disagree": 0}, "on_each_pair's_order": {"agree": 5, "disagree": 0, "too_close_to_tell": 1}, "mean_difference": -0.09, "mean_absolute_difference_as_percent_of_the_mean_size": 0.0, "mean_absolute_difference_in_changes_between_members_as_percent_of_their_mean_size": 4.7}, "PBEsol against r²SCAN": {"on_each_member's_sign": {"agree": 4, "disagree": 0}, "on_each_pair's_order": {"agree": 5, "disagree": 0, "too_close_to_tell": 1}, "mean_difference": 0.095, "mean_absolute_difference_as_percent_of_the_mean_size": 0.0, "mean_absolute_difference_in_changes_between_members_as_percent_of_their_mean_size": 13.4}}}]}